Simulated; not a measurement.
{"formula": "TiN", "space_group": "Fm-3m", "property": "dilute substitutional solute", "of": {"solute": "Rh"}, "method": {"name": "r²SCAN supercell, relaxed in a fixed cell and corrected for its strain", "program": "dft", "known_error": "In pure non-magnetic metals, plain r²SCAN missed 22 measured heats of solution by 0.13 eV on average and up to 0.5, 32 changes of volume by 0.6 Å³ and up to 3.8, with transition metals' the worst, and 18 bindings with a vacancy by 0.07 eV and up to 0.2, and all three heats at saturation were 0.3 to 0.7 eV too high; no compound was checked."}, "notes": ["One atom of Rh took the place of one of Ti or N in a supercell of 72 atoms that repeats every 9.5 Å, and the atoms were relaxed in the fixed cell. Each of two unlike sites was calculated.", "No site between the atoms was calculated. Each relaxation kept its starting symmetry, so a lower form with less would have been missed. Zero-point motion and the entropy of vibrations are left out."], "structure": {"cell": {"a": 4.232}, "sites": [["Ti", "4a", 0, 0, 0], ["N", "4b", 0.5, 0.5, 0.5]], "relaxed_in": "r²SCAN", "starting_structure": "a measured one from the Crystallography Open Database"}, "values": {"replaces": "Ti", "heat_of_solution_from_its_element_eV": 3.02, "chemical_potential_of_the_replaced_atom_for_that_heat_from_its_element_eV": -2.86, "heat_of_solution_at_saturation_eV": 3.02, "change_of_volume_Å3_per_solute_atom": 1.8, "strongest_binding_with_a_neighbouring_vacancy_that_is_not_rare_at_that_chemical_potential_eV": 0.07, "that_vacancy_is_of": "Ti"}, "ground_state": {"method": "r²SCAN", "program": "dft", "energy_above_hull_meV_per_atom": 0, "magnetic_order": "none"}, "notes_on_the_results": {"notes": ["Its heat of solution on Ti is 3.02 eV, counted from fcc Rh (space group Fm-3m). That is for the growth of the host that favours the solute most, with a chemical potential, counted from the element at 0 K, of −2.86 eV for Ti, in equilibrium with N₂ gas at 1000 K and 1 bar. It would be 3.93 eV on N, in the growth that favours each. So those differences aren't site preferences. In a growth in which the host is poorest in Ti, the Rh prefers the site of Ti to that of N by 2.80 eV. In a growth in which the host is poorest in N, the Rh prefers the site of N to that of Ti by 0.98 eV. None of the compounds of Rh that were calculated would form first in that growth, so the heat at saturation is the same. The higher that is, the less dissolves.", "Relaxing moves the nearest atoms: 6 N by 0.03 Å outwards on average. By the cell's stress and the host's bulk modulus, each atom of Rh would swell the crystal by 1.8 Å³, or 19% of a mean atom's volume. The Rh has next to no moment.", "Its binding energy with a vacancy of Ti at 2.99 Å is 0.07 eV, so they attract. There the Rh, which is on Ti, moves 0.09 Å towards the empty site. With other neighbours it is 1.67 eV for N at 2.12 Å. Each is counted from the solute and the vacancy in cells of their own, with every cell corrected for its strain. A lone vacancy takes 0.17 eV on Ti and 2.02 eV on N, in the growth for which the heat of solution is given. A kind that takes over 0.3 eV more than the cheapest is rare, and its binding doesn't count."]}, "run_times": {"this_property": ["Choice of a supercell: 6 s on 16 vCPUs (Intel Xeon).", "r²SCAN single point, 3 runs (2 atoms, 7,776 k-points): 40 to 46 s each on 4 vCPUs (Intel Xeon), summing to 2.1 min.", "r²SCAN single point, 14 runs: from 24 s (71 atoms, 3×3×3 k-mesh, spin-polarised) to 4.7 min (71 atoms, 6×6×6 k-mesh) on 16 vCPUs, summing to 25 min.", "r²SCAN relaxation in a fixed cell, 12 runs (3×3×3 k-mesh): from 18 s (72 atoms, 4 steps) to 2.1 min (71 atoms, 7 steps) on 16 vCPUs (AMD EPYC), summing to 9.3 min.", "Together these used 9.4 vCPU-hours.", "Its runs, timed or not, include those on the perfect crystal, but not any shared ones behind its elements' energies and its competing phases."]}}